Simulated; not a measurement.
{"formula": "Tl2MnSnF6", "space_group": "R-3", "property": "altermagnetism and spin splitting", "method": {"name": "r²SCAN+U (U = 1.7 eV on Mn)", "program": "dft", "known_error": "Its classing of a given order agreed with a second analysis for all 137 antiferromagnets in our tests, so it is as sure as the calculated order and structure."}, "notes": ["The values leave out spin–orbit coupling.", "The remaining notes are on the crystal's structure and ground state.", "In our tests on five chlorides and bromides, the gap in r²SCAN with a U was up to 1.5 eV too narrow. We have tested no fluoride, whose gap may be several eV too narrow.", "With spin–orbit coupling a gap in r²SCAN+U is usually too narrow, so it needn't be nearer the real one than the gap without.", "r²SCAN+U can choose the wrong magnetic order, or give one to a crystal that really has none."], "structure": {"cell": {"a": 6.375, "c": 14.838}, "sites": [["Tl", "6c", 0, 0, 0.2428], ["Mn", "3a", 0, 0, 0], ["Sn", "3b", 0, 0, 0.5], ["F", "18f", 0.0313, 0.4606, 0.7515]], "relaxed_in": "r²SCAN+U (U = 1.7 eV on Mn)", "starting_structure": "a calculated one from the Alexandria database"}, "values": {"is_altermagnet": false, "largest_spin_moment_within_a_sphere_μB": 4.25}, "ground_state": {"method": "r²SCAN+U", "program": "dft", "energy_above_hull_meV_per_atom": 80, "magnetic_order": "antiferromagnetic"}, "notes_on_the_results": {"notes": ["In the calculated order, spins are opposed in 1/3 of the Mn–Mn pairs at 6.17 Å and in 2/3 at 6.38 Å. The real crystal's pattern can be another.", "It isn't an altermagnet, since a translation takes one spin's atoms to the other's, which makes the two spins' bands the same at every k-point. None of the orders that were searched is one."]}}